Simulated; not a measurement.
{"material": "amorphous Zr₇₅Al₁₅Ta₁₀ oxide", "nominal_atomic_percent": {"Al": 5.04, "O": 66.39, "Ta": 3.36, "Zr": 25.21}, "how_its_cells_were_made": "The learned potential PET-MAD-S 1.6 cooled 6 melts of about 99 atoms (starting temperature 3500 to 4200 K) at 76 to 93 K/ps, with its pressure corrected to DFT's, to 45% of their starting temperature, and then to 300 K in a few ps. VASP, in r²SCAN+rVV10 without spin, then relaxed each glass's atoms and volume at 0 K. Springs kept the hot anions from pairing. So fast a quench leaves more disorder than a real glass has, and the composition may really crystallise or unmix.", "cell": "Number 4 of 6. One cell's values scatter about the glass's.", "atoms_in_the_cell": {"Al": 4, "O": 64, "Ta": 4, "Zr": 24}, "structure": {"method": "A learned potential's quench, last relaxed in r²SCAN+rVV10 by our DFT code.", "cubic_cell_side_angstrom": 10.559, "positions_angstrom": {"Al": [[2.43, 3.13, 6.36], [10.05, 0.64, 2.62], [2.11, 1.09, 4.0], [2.79, 4.16, 3.51]], "O": [[2.34, 4.74, 7.21], [2.79, 2.67, 4.56], [2.9, 0.2, 2.65], [6.18, 2.01, 1.09], [6.02, 5.76, 4.5], [1.08, 0.41, 9.15], [3.37, 5.16, 4.85], [4.67, 10.18, 7.38], [10.33, 7.32, 5.61], [3.77, 8.48, 3.88], [6.78, 1.78, 7.52], [0.07, 0.7, 0.92], [3.68, 2.28, 0.68], [0.49, 8.65, 0.07], [6.25, 3.74, 9.71], [6.37, 7.81, 2.69], [8.72, 5.68, 10.43], [10.17, 8.96, 8.19], [8.53, 6.81, 8.06], [0.61, 9.71, 3.04], [5.67, 5.24, 7.03], [8.76, 9.91, 2.73], [9.75, 10.1, 5.82], [8.83, 2.67, 5.71], [8.82, 7.28, 2.36], [3.03, 8.01, 1.13], [8.4, 4.97, 4.44], [8.75, 2.0, 2.91], [9.19, 4.54, 2.18], [5.61, 0.61, 9.57], [1.01, 2.17, 6.82], [7.09, 0.41, 4.82], [0.47, 1.68, 3.73], [6.13, 7.15, 9.15], [1.3, 7.41, 3.6], [2.01, 10.55, 5.37], [1.13, 4.74, 3.65], [3.68, 5.36, 10.0], [4.62, 0.04, 4.91], [2.96, 7.17, 6.17], [9.41, 1.17, 8.11], [7.99, 0.33, 0.1], [3.78, 2.43, 7.14], [0.8, 3.1, 1.42], [1.41, 3.28, 9.41], [6.05, 10.49, 2.51], [6.1, 5.82, 0.89], [3.0, 10.48, 0.05], [7.95, 8.3, 4.88], [4.0, 8.25, 9.12], [3.73, 4.56, 2.17], [6.05, 2.77, 4.95], [8.09, 4.24, 7.63], [1.58, 7.01, 8.84], [8.58, 8.46, 10.31], [9.1, 3.03, 9.94], [5.37, 8.04, 5.9], [5.68, 9.03, 0.36], [6.49, 3.89, 2.58], [10.53, 5.14, 8.48], [2.12, 9.34, 7.5], [7.46, 9.62, 7.49], [0.14, 4.41, 5.85], [0.77, 5.62, 0.22]], "Ta": [[10.08, 4.2, 0.57], [2.37, 8.8, 2.72], [4.7, 6.22, 5.77], [1.99, 5.16, 9.08]], "Zr": [[8.26, 0.82, 6.39], [5.82, 9.25, 8.74], [3.47, 9.19, 6.01], [5.13, 1.39, 6.33], [7.31, 5.8, 2.76], [6.85, 1.86, 3.13], [1.34, 6.03, 5.36], [9.76, 10.24, 9.91], [1.77, 1.71, 0.15], [10.07, 7.05, 9.58], [7.21, 1.94, 9.61], [7.17, 4.22, 5.8], [10.01, 3.57, 3.96], [6.12, 9.18, 4.24], [2.14, 9.01, 9.5], [4.76, 0.45, 0.88], [8.85, 8.23, 6.76], [9.82, 8.29, 3.74], [0.73, 0.16, 7.06], [4.66, 7.11, 0.16], [10.02, 3.42, 7.65], [7.56, 8.97, 1.38], [7.21, 5.49, 9.11], [5.11, 3.86, 0.98]]}}, "density": {"method": "The volume that VASP's r²SCAN+rVV10 gave after the learned potential's quench.", "known_error": "It was 4% from the measured density (root mean square) in 45 oxide glasses and dense films.", "g_per_cm3": 5.71}, "thermal_conductivity": {"method": "Calculated by the harmonic theory of Allen and Feldman, in r²SCAN+rVV10 without spin, by our plane-wave PAW DFT code. That relaxed the cell's atoms again at its volume, to 0.003 eV/Å, and found its force constants by perturbation theory, at 500 eV and Γ. They were interpolated to 4×4×4 wavevectors, with the long-ranged forces of the Born charges. A mode's diffusivity sums its couplings to the others by the heat flux, and we gave that sum's delta function a Gaussian's standard deviation of 1.2 meV, which is four spacings of the lower half of the modes. The modes have Bose–Einstein statistics, and the structure is frozen at every temperature. Anharmonicity, the long free paths of sound waves, any electrons' heat and a film's interfaces are left out.", "known_error": "It usually reads low, and it failed its check on films. For about 55 bulk oxide glasses at room temperature, it gave a median 0.8 of the measured value, and 0.65 to 1.1 for eight in ten. About a quarter of those were measured as diffusivities, which we multiplied by our own heat capacities. For 19 oxide and nitride films the median was 0.8 too, but that range was 0.5 to 1.6, and it predicted the changes between one laboratory's films no better than assuming none. In–Zn and In–Ga–Zn oxides read 0.45 to 0.75, and no oxide of Hf or Zr could be checked. Other temperatures are nearly unchecked, and the cold values can be much lower still, as Si₃N₄'s was at 100 K.", "at_300_k_w_per_m_k": 0.992, "along_x_y_and_z_at_300_k_w_per_m_k": [1.02, 1.08, 0.877], "by_temperature_w_per_m_k": {"100 K": 0.458, "150 K": 0.66, "200 K": 0.809, "250 K": 0.916, "300 K": 0.992, "400 K": 1.09, "500 K": 1.14, "600 K": 1.17}}, "dielectric_response": {"method": "Perturbation theory in r²SCAN+rVV10 by our DFT code, on a shifted 2×2×2 mesh, with the ions' part from the harmonic modes at Γ. One soft mode can dominate that part in a cell.", "known_error": "These weren't themselves checked against measurements. In 356 oxide cells both constants were a median 2% above those of a method in VASP, whose static constant erred by about 25% against measured oxides. That one was 1.6 to 1.8 times too high for five of nine films with much La or Zr, and only 0.4 to 0.6 of the four highest measured constants, those of Nb₂O₅, SrTa₂O₆, LaLuO₃ and a bismuth borate.", "electronic_dielectric_constant": 4.5, "static_dielectric_constant": 20.6, "mean_born_charges_e": {"Al": 3.16, "O": -2.47, "Ta": 5.64, "Zr": 5.13}}, "run_times": ["r²SCAN+rVV10 relaxation, perturbation theory with a field and Allen–Feldman sums in our DFT code (96 atoms): 465 s on 16 vCPUs (AMD EPYC)."]}